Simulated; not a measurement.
{"material": "amorphous SiO₂/largely crystalline HfO₂ with an oxide layer of U", "family": "dipole layers between amorphous silica and largely crystalline hafnia", "design": {"dopant": "U", "codopant": null, "share": 50}, "added_cations_1e14_per_cm2": {"U": 7.26}, "method": "Learned potentials made this structure. NEP89 quenched the two films, and PET-MAD relaxed them, and then, with every mass set to 25 u, melted the middle of the stack at 5000 K, held it at 3200 K for 4.5 ps, cooled it to 1400 K in 9 ps and then to 100 K, and relaxed it. r²SCAN at 500 eV (PAW, Γ point, dipole correction) then relaxed it for up to 12 steps, towards 0.12 eV/Å. Atoms tagged 0 stayed where the potentials put them, and those tagged 2 moved as one body. The undoped stacks' and crystalline oxides' values were calculated beforehand in the DFT code, with the same PAW files. A threshold shift is the vacuum step of a blank, which is the same stack with a layer of HfO₂, less this stack's.", "check_against_measurements": "This method missed its check: for six elements, differences between mean shifts were 0.32 V off, where 0.25 was allowed and predicting no change gives 0.44. That supports a large change's direction, and not its size. The other quantities are unchecked. No measured shift was compared for U.", "limits": "There is no silicon channel, gate metal or fixed charge, and the layer was put at the interface by hand. The potentials have no explicit long-range electrostatics. PET-MAD's energies favour large dipoles more than r²SCAN's do, so it probably exaggerates differences between layers. The slab's free faces can set its gap. The melt's height is fixed by an assumed volume for each oxide, which the added thickness mostly repeats.", "note": "This is one small glass. Its step scatters from glass to glass by 0.6 to 1.2 V, depending on the layer, so only the mean of many is a prediction. A state's shares are as the DFT code divides it among the atoms, and another division would give other shares.", "zero_of_the_shifts": "The blank only adds HfO₂ to HfO₂, which should shift nothing, yet its vacuum step lies 0.26 ± 0.05 V from that of the stack with no layer, for an unknown cause. So the zero of these shifts is unsure by about that much, and those from the blank were mostly more negative than the measured ones.", "threshold_shift_of_all_cells_V": {"mean": -0.264, "standard_error": 0.067, "cells": 119, "mean_from_the_stack_with_no_layer": -0.005}, "left_out_of_the_mean_because": "the gap was under 0.2 eV", "r2SCAN": {"vacuum_step_hafnia_less_silica_eV": -0.058, "slab_gap_eV": 0.045, "highest_filled_state_shares": {"O": 0.96, "Si": 0.0, "Hf": 0.04, "U": 0.0}, "lowest_empty_state_shares": {"O": 0.08, "Si": 0.0, "Hf": 0.0, "U": 0.91}, "threshold_shift_V": -1.28, "largest_force_left_eV_per_angstrom": 0.108, "dopants": {"U": {"effective_coordination_number": 4.67, "oxygen_bond_angstrom": 2.028, "share_of_its_oxygens_on_Si": 0.35, "share_of_its_oxygens_on_Hf": 0.49}}, "Si_O_Si_bridges": 40, "oxygens_on_one_Si": 16, "O_O_bonds": 0}, "structure_from_the_learned_potentials": {"cell_angstrom": [10.5, 10.5, 31.0], "elements": "O Si O O O O Si O O O Si O O O Si O O Si O Si O Si O O O Si O Si Si O Si Si O O O O Si O O O O O Si O O O O O Si Si Si Si O O O O O O O O Si O O Si Si Si O O Si O Si O Hf O O O Hf Hf Hf O O O Hf Hf O O O Hf Hf O O Hf O O O O Hf O O Hf Hf Hf O O O O O O Hf O Hf O O O O O Hf O Hf Hf O Hf O Hf O O O O O O Hf O Hf O O O O O Hf Hf O O O O O O O O U O O U O O O O O U O O O O U O O U O U O O O O U O U O", "tags": "10101111011001011011101010001011110111000010000100101010010000010110110022222221112212211212111112211222112221112121212121212121221122121211121111111111111111111111111111111111", "positions_angstrom": [[3.041, 2.473, 13.538], [9.276, 6.598, 9.016], [9.17, 9.963, 10.212], [2.996, 5.014, 5.299], [0.858, 2.871, 11.4], [8.106, 1.474, 13.41], [1.357, 6.813, 11.57], [4.817, 10.315, 16.774], [1.563, 6.036, 7.03], [8.603, 6.138, 10.399], [0.813, 1.065, 16.419], [9.256, 2.443, 7.584], [2.486, 1.594, 9.024], [1.289, 10.236, 10.189], [8.118, 1.306, 7.473], [6.947, 0.221, 11.37], [0.688, 5.441, 10.939], [5.619, 5.34, 8.57], [3.402, 0.8, 11.44], [2.758, 0.35, 10.024], [10.492, 0.501, 15.124], [3.418, 9.474, 7.553], [5.474, 5.206, 17.451], [8.483, 7.932, 8.498], [10.422, 0.254, 12.36], [4.455, 5.193, 6.002], [5.246, 6.572, 5.64], [1.819, 4.564, 6.367], [3.856, 1.193, 12.963], [4.248, 5.209, 7.66], [2.262, 3.216, 14.796], [1.267, 4.025, 10.323], [0.504, 8.194, 11.439], [8.876, 1.948, 10.833], [0.328, 7.123, 8.963], [6.855, 5.996, 12.255], [6.771, 0.599, 12.959], [2.894, 6.759, 11.007], [0.644, 3.569, 8.871], [4.739, 2.2, 7.716], [10.146, 8.079, 6.589], [4.772, 8.794, 6.978], [8.386, 5.665, 11.932], [6.522, 4.073, 8.051], [7.016, 1.912, 6.439], [3.622, 9.763, 9.156], [6.17, 6.789, 8.098], [6.129, 5.372, 14.65], [5.922, 2.996, 6.96], [5.887, 7.631, 6.725], [8.044, 0.682, 10.272], [8.675, 8.676, 7.072], [7.538, 9.816, 18.332], [8.685, 10.321, 7.121], [2.881, 4.206, 10.399], [0.257, 4.085, 6.264], [2.465, 3.141, 6.888], [9.989, 8.275, 14.514], [2.119, 8.528, 7.406], [7.323, 1.287, 8.887], [10.026, 3.853, 7.717], [3.101, 0.407, 6.82], [5.366, 3.873, 5.7], [3.828, 5.391, 11.014], [0.922, 7.451, 7.469], [5.584, 5.982, 13.282], [4.395, 5.142, 12.507], [9.201, 5.213, 8.117], [0.064, 9.742, 11.077], [5.163, 5.42, 10.094], [3.167, 1.871, 7.568], [7.318, 8.254, 6.235], [9.552, 2.464, 24.171], [8.197, 9.468, 25.632], [2.946, 5.964, 25.641], [8.196, 5.963, 25.633], [9.564, 5.963, 24.164], [6.895, 4.211, 25.27], [9.564, 9.465, 24.163], [9.84, 6.026, 21.915], [5.119, 7.451, 20.138], [3.262, 0.886, 20.298], [1.65, 7.714, 25.271], [6.901, 7.714, 25.263], [9.788, 4.27, 19.946], [8.138, 0.728, 23.681], [5.747, 2.466, 25.699], [8.281, 5.671, 20.346], [6.244, 7.949, 21.603], [2.888, 4.206, 23.69], [1.944, 7.618, 21.098], [1.642, 0.716, 25.278], [2.782, 2.709, 18.521], [9.827, 0.494, 20.069], [4.386, 5.816, 22.084], [3.057, 4.288, 15.719], [3.446, 0.76, 18.286], [0.494, 2.464, 25.701], [5.417, 4.212, 23.886], [0.34, 4.062, 21.651], [0.033, 7.874, 21.288], [4.312, 5.964, 24.169], [0.168, 4.212, 23.888], [5.756, 5.969, 25.691], [6.913, 9.896, 21.263], [4.356, 4.402, 19.931], [2.9, 7.716, 23.687], [5.416, 0.718, 23.887], [4.3, 2.465, 24.178], [1.752, 0.072, 17.317], [3.747, 4.435, 17.655], [5.114, 2.248, 17.499], [5.757, 9.463, 25.693], [4.46, 2.576, 21.959], [5.427, 7.716, 23.875], [4.625, 9.327, 22.099], [6.895, 0.717, 25.27], [1.516, 6.55, 13.222], [4.311, 9.466, 24.171], [2.925, 2.93, 20.586], [2.938, 2.467, 25.659], [3.367, 6.425, 20.412], [8.139, 4.205, 23.682], [5.72, 4.312, 21.498], [0.505, 5.968, 25.695], [2.867, 6.144, 18.355], [2.946, 9.467, 25.643], [7.043, 4.202, 20.059], [0.168, 0.718, 23.888], [2.887, 0.728, 23.692], [6.958, 5.849, 16.393], [5.543, 7.619, 16.111], [1.643, 4.211, 25.278], [8.188, 2.466, 25.65], [7.962, 7.876, 16.368], [0.179, 7.715, 23.878], [6.919, 5.986, 21.855], [8.152, 7.716, 23.677], [5.096, 0.576, 21.352], [8.714, 8.115, 18.322], [7.946, 2.055, 18.817], [0.504, 9.461, 25.694], [5.362, 0.424, 19.334], [7.701, 3.82, 16.661], [3.732, 10.335, 13.896], [10.029, 9.188, 17.131], [2.935, 8.997, 18.724], [0.029, 4.491, 17.19], [6.524, 0.882, 17.711], [10.274, 1.813, 17.376], [8.174, 7.748, 20.354], [8.473, 0.898, 21.184], [0.821, 6.902, 16.449], [5.447, 1.533, 13.016], [6.708, 9.818, 13.965], [8.97, 5.602, 15.306], [0.81, 3.785, 14.194], [0.056, 6.018, 14.491], [9.701, 9.476, 22.082], [1.399, 2.45, 21.651], [9.398, 2.579, 22.072], [0.048, 7.781, 19.234], [9.825, 2.297, 12.606], [8.852, 4.128, 12.343], [2.923, 8.364, 15.9], [9.165, 3.519, 17.944], [1.96, 4.817, 20.767], [8.91, 9.561, 15.363], [9.414, 6.508, 12.83], [7.89, 0.572, 16.042], [4.948, 7.474, 13.513], [6.822, 1.897, 21.558], [1.743, 8.089, 17.617], [8.225, 6.076, 18.283], [4.722, 8.916, 15.046], [1.98, 1.997, 15.808]]}, "structure_after_r2SCAN": {"cell_angstrom": [10.5, 10.5, 31.0], "elements": "O Si O O O O Si O O O Si O O O Si O O Si O Si O Si O O O Si O Si Si O Si Si O O O O Si O O O O O Si O O O O O Si Si Si Si O O O O O O O O Si O O Si Si Si O O Si O Si O Hf O O O Hf Hf Hf O O O Hf Hf O O O Hf Hf O O Hf O O O O Hf O O Hf Hf Hf O O O O O O Hf O Hf O O O O O Hf O Hf Hf O Hf O Hf O O O O O O Hf O Hf O O O O O Hf Hf O O O O O O O O U O O U O O O O O U O O O O U O O U O U O O O O U O U O", "tags": "10101111011001011011101010001011110111000010000100101010010000010110110022222221112212211212111112211222112221112121212121212121221122121211121111111111111111111111111111111111", "positions_angstrom": [[2.868, 2.495, 13.52], [9.276, 6.598, 9.016], [9.092, 9.925, 10.224], [2.996, 5.014, 5.299], [0.735, 2.864, 11.406], [7.954, 1.394, 13.346], [1.284, 6.796, 11.602], [4.58, 10.282, 16.636], [1.563, 6.036, 7.03], [8.541, 6.128, 10.37], [0.504, 1.104, 16.296], [9.256, 2.443, 7.584], [2.486, 1.594, 9.024], [1.22, 10.185, 10.096], [8.118, 1.306, 7.473], [6.802, 0.221, 11.298], [0.617, 5.43, 10.952], [5.619, 5.34, 8.57], [3.252, 0.789, 11.435], [2.692, 0.322, 9.995], [10.19, 0.611, 14.97], [3.418, 9.474, 7.553], [5.108, 5.202, 17.329], [8.483, 7.932, 8.498], [10.393, 0.276, 12.296], [4.455, 5.193, 6.002], [5.246, 6.572, 5.64], [1.819, 4.564, 6.367], [3.678, 1.21, 12.949], [4.248, 5.209, 7.66], [2.006, 3.219, 14.74], [1.202, 4.017, 10.343], [0.434, 8.182, 11.439], [8.812, 1.897, 10.866], [0.328, 7.123, 8.963], [6.766, 6.04, 12.225], [6.582, 0.584, 12.878], [2.814, 6.745, 11.009], [0.644, 3.569, 8.871], [4.739, 2.2, 7.716], [10.146, 8.079, 6.589], [4.772, 8.794, 6.978], [8.268, 5.62, 11.882], [6.522, 4.073, 8.051], [7.016, 1.912, 6.439], [3.622, 9.763, 9.156], [6.17, 6.789, 8.098], [5.971, 5.386, 14.59], [5.922, 2.996, 6.96], [5.887, 7.631, 6.725], [7.972, 0.639, 10.268], [8.675, 8.676, 7.072], [7.202, 9.918, 18.367], [8.685, 10.321, 7.121], [2.815, 4.182, 10.403], [0.257, 4.085, 6.264], [2.465, 3.141, 6.888], [9.734, 8.305, 14.394], [2.119, 8.528, 7.406], [7.323, 1.287, 8.887], [10.026, 3.853, 7.717], [3.101, 0.407, 6.82], [5.366, 3.873, 5.7], [3.754, 5.383, 10.983], [0.922, 7.451, 7.469], [5.468, 6.001, 13.224], [4.309, 5.12, 12.472], [9.201, 5.213, 8.117], [0.016, 9.724, 11.041], [5.101, 5.42, 10.076], [3.167, 1.871, 7.568], [7.318, 8.254, 6.235], [9.0, 2.584, 24.054], [7.645, 9.588, 25.514], [2.395, 6.084, 25.524], [7.645, 6.084, 25.515], [9.013, 6.083, 24.047], [6.344, 4.332, 25.153], [9.013, 9.585, 24.045], [9.367, 6.142, 21.805], [4.686, 7.555, 20.065], [2.854, 1.007, 20.163], [1.098, 7.834, 25.154], [6.35, 7.835, 25.145], [9.348, 4.404, 19.851], [7.587, 0.848, 23.564], [5.195, 2.586, 25.582], [7.821, 5.786, 20.26], [5.734, 8.063, 21.58], [2.337, 4.327, 23.573], [1.472, 7.727, 20.974], [1.09, 0.836, 25.161], [2.37, 2.802, 18.383], [9.409, 0.82, 20.002], [3.908, 5.891, 21.971], [2.669, 4.372, 15.65], [3.09, 0.869, 18.189], [-0.057, 2.584, 25.583], [4.866, 4.332, 23.769], [-0.104, 4.179, 21.582], [-0.446, 7.997, 21.188], [3.761, 6.085, 24.051], [-0.383, 4.332, 23.771], [5.205, 6.09, 25.574], [6.456, 10.002, 21.233], [3.906, 4.493, 19.785], [2.349, 7.836, 23.569], [4.865, 0.838, 23.769], [3.749, 2.586, 24.06], [1.409, 0.081, 17.205], [3.344, 4.557, 17.627], [4.685, 2.218, 17.359], [5.206, 9.583, 25.575], [3.92, 2.699, 21.858], [4.876, 7.836, 23.757], [4.139, 9.448, 21.983], [6.344, 0.837, 25.152], [1.405, 6.556, 13.257], [3.76, 9.586, 24.053], [2.444, 3.038, 20.462], [2.386, 2.587, 25.542], [2.916, 6.539, 20.353], [7.588, 4.325, 23.565], [5.297, 4.366, 21.378], [-0.046, 6.088, 25.578], [2.469, 6.299, 18.24], [2.394, 9.587, 25.525], [6.591, 4.332, 19.91], [-0.383, 0.839, 23.77], [2.336, 0.848, 23.574], [6.648, 5.862, 16.387], [5.144, 7.565, 16.064], [1.092, 4.332, 25.16], [7.637, 2.586, 25.533], [7.582, 8.035, 16.238], [-0.372, 7.835, 23.76], [6.443, 6.093, 21.727], [7.6, 7.837, 23.56], [4.64, 0.716, 21.276], [8.361, 8.232, 18.223], [7.53, 2.137, 18.682], [-0.047, 9.582, 25.576], [4.965, 0.471, 19.22], [7.447, 3.945, 16.578], [3.499, 10.353, 13.865], [9.641, 9.324, 16.967], [2.669, 9.104, 18.646], [-0.338, 4.517, 17.078], [6.167, 0.92, 17.62], [9.973, 1.867, 17.248], [7.876, 7.867, 20.242], [8.019, 0.971, 21.156], [0.444, 6.995, 16.405], [5.274, 1.535, 12.978], [6.489, 9.785, 13.846], [8.733, 5.771, 15.22], [0.538, 3.709, 14.1], [-0.126, 6.104, 14.517], [9.214, 9.623, 21.939], [0.891, 2.542, 21.469], [8.881, 2.715, 21.951], [-0.291, 8.013, 19.091], [9.718, 2.276, 12.636], [8.666, 4.063, 12.277], [2.612, 8.383, 15.842], [8.866, 3.523, 17.912], [1.5, 4.923, 20.643], [8.599, 9.61, 15.204], [9.345, 6.414, 12.783], [7.544, 0.571, 15.96], [4.815, 7.495, 13.436], [6.271, 2.078, 21.377], [1.436, 8.22, 17.563], [7.846, 6.217, 18.173], [4.455, 8.893, 14.977], [1.747, 1.986, 15.747]]}, "run_times": ["melt and quench of 2 cells with the learned potential PET-MAD, 64 runs (176 atoms): 2,322 to 5,152 s each on 4 vCPUs (AMD EPYC, Intel Xeon).", "r²SCAN relaxation, 127 runs (176 atoms): 468 to 9,899 s each on 16 vCPUs (AMD EPYC, Intel Xeon).", "HSE06 single point, 4 runs (176 atoms): 691 to 1,403 s each on 16 vCPUs (AMD EPYC, Intel Xeon)."]}